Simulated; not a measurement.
{"formula": "C10H8Br2N2Zn", "space_group": "P-1", "property": "relaxed structure and formation energy", "method": {"name": "r²SCAN+rVV10", "program": "dft", "known_error": "On molecular and organic crystals with hydrogen in our tests, none with a Hubbard U, it put 14 formation energies 0.1 eV per atom below their measured enthalpies, and made volumes 5% too small, on average. Its competing phases and elements may have used any of our builds. Put on one zero, their energies agreed within 0.13 meV per atom in nine of ten, but about one magnetic run in fifty ended in another state."}, "notes": ["The hull is built from a list of measured and predicted phases of these elements, in the same method. Most of those were relaxed by a learned potential and then loosely by DFT, which in a few left the potential's cell as it was.", "The formation energy leaves out zero-point energy, which matters with so much hydrogen.", "The cohesive energy is relative to free atoms, and not to free molecules.", "An organic compound can lie far above the hull and still keep, since its bonds change only over high barriers.", "The groups are judged by their atoms' distances, and leave out bonds to metals.", "A label such as N1 counts that element's sites, in the structure's order.", "The formation energy is relative to N₂ molecules, H₂ molecules, hcp Zn, graphite and solid Br₂.", "Our list of phases has no other structure of this formula, so none was compared.", "In a crystal of molecules, the gap in r²SCAN+rVV10 was typically 35 to 45% narrower than by G₀W₀ in our tests."], "structure": {"cell": {"a": 7.838, "b": 8.866, "c": 9.177, "alpha": 116.08, "beta": 99.03, "gamma": 96.5}, "sites": [["N", "2i", 0.2007, 0.0293, 0.2375], ["N", "2i", 0.2745, 0.8025, 0.9624], ["H", "2i", 0.1008, 0.3756, 0.5286], ["H", "2i", 0.1356, 0.4796, 0.3162], ["H", "2i", 0.1468, 0.0841, 0.4665], ["H", "2i", 0.2072, 0.2863, 0.0554], ["H", "2i", 0.2806, 0.116, 0.8484], ["H", "2i", 0.3416, 0.568, 0.8386], ["H", "2i", 0.3691, 0.8974, 0.6084], ["H", "2i", 0.406, 0.6194, 0.6044], ["Zn", "2i", 0.2248, 0.7796, 0.1651], ["C", "2i", 0.1338, 0.2964, 0.4121], ["C", "2i", 0.1527, 0.3526, 0.2953], ["C", "2i", 0.1594, 0.1332, 0.3785], ["C", "2i", 0.1938, 0.2437, 0.1477], ["C", "2i", 0.2159, 0.0811, 0.1216], ["C", "2i", 0.2608, 0.956, 0.9698], ["C", "2i", 0.2926, 0.9932, 0.8429], ["C", "2i", 0.3269, 0.6864, 0.8348], ["C", "2i", 0.3423, 0.8707, 0.7082], ["C", "2i", 0.3621, 0.7158, 0.705], ["Br", "2i", 0.0472, 0.329, 0.7999], ["Br", "2i", 0.4686, 0.71, 0.2884]], "relaxed_in": "r²SCAN+rVV10", "before_relaxation": {"source": "a measured one from the Crystallography Open Database", "space_group": "P-1", "cell": {"a": 7.819, "b": 9.028, "c": 9.266, "alpha": 113.54, "beta": 95.27, "gamma": 95.63}, "sites": [["N", "2i", 0.2109, 0.0285, 0.2348], ["N", "2i", 0.2813, 0.8006, 0.9716], ["H", "2i", 0.1233, 0.3659, 0.5011], ["H", "2i", 0.1479, 0.4502, 0.2929], ["H", "2i", 0.169, 0.1034, 0.4596], ["H", "2i", 0.1855, 0.2557, 0.0361], ["H", "2i", 0.2678, 0.0776, 0.8232], ["H", "2i", 0.3377, 0.5793, 0.8506], ["H", "2i", 0.3668, 0.8767, 0.622], ["H", "2i", 0.39, 0.6237, 0.6181], ["Zn", "2i", 0.2349, 0.7869, 0.1794], ["C", "2i", 0.149, 0.293, 0.401], ["C", "2i", 0.16, 0.341, 0.276], ["C", "2i", 0.176, 0.1369, 0.375], ["C", "2i", 0.189, 0.229, 0.126], ["C", "2i", 0.2226, 0.0731, 0.1164], ["C", "2i", 0.2666, 0.9473, 0.9666], ["C", "2i", 0.288, 0.978, 0.83], ["C", "2i", 0.3263, 0.6818, 0.847], ["C", "2i", 0.34, 0.857, 0.711], ["C", "2i", 0.358, 0.707, 0.708], ["Br", "2i", 0.0376, 0.3194, 0.7879], ["Br", "2i", 0.4758, 0.7159, 0.2928]]}}, "values": {"formation_energy_eV_per_atom": -0.146, "energy_above_hull_meV_per_atom": 195, "cohesive_energy_eV_per_atom": 4.93, "band_gap_eV": 2.79, "gap_is_direct": false, "least_direct_gap_eV": 2.85, "density_g_per_cm3": 2.29, "volume_Å3_per_atom": 12.04, "magnetic_order": "none", "covalent_groups_of_non_metals_per_formula_unit": {"C10H8N2": 1}, "dimensions_of_bonding": 0, "is_polar": false, "nearest_neighbours_Å": {"H–C": 1.08, "N–C": 1.33, "N–Zn": 2.05, "Zn–Br": 2.35}, "neighbours": {"N1 and N2": "2 C at 1.33 to 1.35 Å (120° apart) and 1 Zn at 2.05 Å", "H1, H2, H3, H4, H5, H6, H7 and H8": "1 C at 1.08 Å", "Zn": "2 N at 2.05 Å (80° apart) and 2 Br at 2.35 and 2.37 Å [ZnN₂Br₂, with angles of 80 to 128°]", "C1, C2, C4, C7, C9 and C10": "1 H at 1.08 Å and 2 C at 1.39 Å (C–C–C 119°)", "C3 and C8": "1 H at 1.08 Å, 1 N at 1.33 to 1.34 Å and 1 C at 1.39 Å (N–C–C 122°)", "C5 and C6": "1 N at 1.35 Å and 2 C at 1.39 to 1.48 Å", "Br1 and Br2": "1 Zn at 2.35 to 2.37 Å"}, "lowest_mixture_of_other_formulas": [{"formula": "Zn(NH3)2Br2", "space_group": "Pnma", "share_of_atoms": 0.478, "formation_energy_eV_per_atom": -0.655, "structure_is_by_analogy": true}, {"formula": "C", "share_of_atoms": 0.413}, {"formula": "CH4", "space_group": "I-43m", "share_of_atoms": 0.109, "formation_energy_eV_per_atom": -0.258, "structure_is_from": "the Materials Project"}], "energy_above_that_mixture_meV_per_atom": 195}, "measured": ["Measured at 191 K: a = 7.819 Å, b = 9.028 Å, c = 9.266 Å, α = 113.54°, β = 95.27° and γ = 95.63° (Lusi and Bernstein, Chemical communications (Cambridge, England), 2013; COD 7112399). The relaxed volume is 6.3% smaller. In the measured cell, the relaxed fractional coordinates put every atom but H within 0.19 Å of its measured place, and every H within 0.33 Å. A measured place of H is often rough, above all where it was found with X-rays, which hardly see H and put it too near the atom that it is bonded to. One C atom's nearest N in the measured crystal lies at 1.32 Å, and in the relaxed one those two lie 1.35 Å apart. Either the calculation or the measurement may be at fault, since published coordinates are often much less sure than the cell.", "Measured: volume 12.79 Å³/atom (172 K, diffraction).", "Measured: volume 12.95 Å³/atom (212 K, diffraction)."], "notes_on_the_results": {"notes": ["DFT reaches this structure both by itself and after a learned potential has taken the relaxation's first steps. No distortion of lower symmetry was looked for, except any that an order of spins or orbitals brings, so the crystal may be unstable against one.", "Its volume ends 6% smaller than in the measured structure from which it began. The calculation leaves out thermal and zero-point expansion.", "The strongest bonds, judged by their lengths, form separate ZnC₁₀N₂H₈Br₂ groups, and the shortest contact between those is H–H at 2.62 Å. Between atoms other than H it is C–C at 3.35 Å.", "No moments survive from a start with parallel spins.", "The band gap is indirect, from the zone-boundary point k = (0, 0.5, −0.5) to the zone-boundary point k = (0.5, 0, −0.5). The least direct gap lies at the zone-boundary point k = (0, 0, 0.5). Here k is in the reciprocal axes of the conventional cell."]}, "run_times": {"relaxation_and_ground_state": ["The learned potential PET-MAD, first guess at the structure, which DFT may not use (46 atoms): 23 s on 4 vCPUs (AMD EPYC).", "r²SCAN+rVV10 single point, 2 runs (46 atoms, 18 k-points, spin-polarised): 16 to 17 s each on 16 vCPUs (Intel Xeon).", "r²SCAN+rVV10 relaxation, 5 runs (46 atoms): from 9 s (3×3×3 k-mesh, 2 steps) to 55 s (18 k-points, 15 steps) on 16 vCPUs, summing to 1.9 min.", "r²SCAN+rVV10 single point with band energies, 2 runs (46 atoms, 3×3×3 k-mesh): 8 s (bands at 51 k-points) and 17 s (bands at 107 k-points) on 16 vCPUs (AMD EPYC).", "Together these used 47 vCPU-minutes."]}}